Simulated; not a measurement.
{"series": "Capture at the levels of Mg_Sn in rutile SnO₂", "what_changes": "the charge", "about": "These values are gathered from the members' own records, and the series may have further members that aren't given here. A pair of members is compared in the methods that have both. The methods disagree on it if two put it in opposite orders, each by more than any stated margin, and it's otherwise too close to tell if one is within that margin. Signs are counted likewise. A percentage is null where the mean size is within the margin. Agreement between methods doesn't show that they're right.", "quantities": [{"quantity": "the level above the valence band, in eV", "methods_and_checks": ["DFT, in supercells of 120 to 224 sites, with the screened hybrid HSE06, r²SCAN with 1/ε∞ of exact exchange (DD-r²SCAN), the middle-range hybrid HISS and plain r²SCAN. Each has its own band edges and its own curves, along the line between the two charges' minima. A small v is a vacancy. HSE06's levels passed their lab check, missing 55 measured ones, mostly in Si, Ge and GaN, by 0.13 eV on average (10% of the gap), while HISS's and r²SCAN's failed it. HSE06's differences within a host missed by 0.14 eV, nearly their own mean size, its only three in oxides were about 0.4 eV too shallow, and no gate oxide or silicon nitride was checked."], "members": [{"member": "(+1/0)", "note": "Its own record has further notes. It's outside the gap in r²SCAN. The search for starts, in HSE06 or r²SCAN, met a state well under its own lowest Mg_Sn(+1), at this charge or another, in which the host had rearranged further or another defect had formed. That state wasn't taken as a start.", "HSE06": 0.42, "DD-r²SCAN": 1.1, "HISS": 1.11, "r²SCAN": -0.28}, {"member": "(0/-1)", "note": "Its own record has further notes.", "HSE06": 0.94, "DD-r²SCAN": 1.62, "HISS": 1.63, "r²SCAN": 0.04}, {"member": "(-1/-2)", "note": "Its own record has further notes.", "HSE06": 1.2, "DD-r²SCAN": 1.88, "HISS": 1.89, "r²SCAN": 0.59}], "agreement": {"margin": 0.03, "all methods": {"on_each_pair's_order": {"agree": 3, "disagree": 0}}, "DD-r²SCAN against HSE06": {"on_each_member's_sign": {"agree": 3, "disagree": 0}, "on_each_pair's_order": {"agree": 3, "disagree": 0}, "mean_difference": 0.68, "mean_absolute_difference_as_percent_of_the_mean_size": 79.7, "mean_absolute_difference_in_changes_between_members_as_percent_of_their_mean_size": 0.0}, "HISS against HSE06": {"on_each_member's_sign": {"agree": 3, "disagree": 0}, "on_each_pair's_order": {"agree": 3, "disagree": 0}, "mean_difference": 0.69, "mean_absolute_difference_as_percent_of_the_mean_size": 80.9, "mean_absolute_difference_in_changes_between_members_as_percent_of_their_mean_size": 0.0}, "r²SCAN against HSE06": {"on_each_pair's_order": {"agree": 3, "disagree": 0}, "mean_difference": -0.737, "mean_absolute_difference_as_percent_of_the_mean_size": 86.3, "mean_absolute_difference_in_changes_between_members_as_percent_of_their_mean_size": 37.2}}}, {"quantity": "the mean of the two charges' relaxation energies, in eV", "methods_and_checks": ["DFT, in supercells of 120 to 224 sites, with the screened hybrid HSE06, r²SCAN with 1/ε∞ of exact exchange (DD-r²SCAN), the middle-range hybrid HISS and plain r²SCAN. Each has its own band edges and its own curves, along the line between the two charges' minima. A small v is a vacancy. These missed their lab check: 20 in HSE06, mostly in GaN, were too large by 0.17 eV on average (53% of their mean), as an offset and not a factor, though changes within a host were good to 28%."], "members": [{"member": "(+1/0)", "note": "Its own record has further notes. HSE06's, DD-r²SCAN's and r²SCAN's rest on an extended curve.", "DD-r²SCAN": 1.23, "HISS": 1.35, "r²SCAN": 0.35}, {"member": "(0/-1)", "note": "Its own record has further notes.", "HSE06": 1.09, "DD-r²SCAN": 1.31, "HISS": 1.43}, {"member": "(-1/-2)", "note": "Its own record has further notes. r²SCAN's rests on an extended curve.", "HSE06": 1.03, "DD-r²SCAN": 1.24, "HISS": 1.41, "r²SCAN": 0.39}]}, {"quantity": "the classical barrier to capturing an electron, in eV, where the level is in the gap and the curves give one under 2.5", "methods_and_checks": ["DFT, in supercells of 120 to 224 sites, with the screened hybrid HSE06, r²SCAN with 1/ε∞ of exact exchange (DD-r²SCAN), the middle-range hybrid HISS and plain r²SCAN. Each has its own band edges and its own curves, along the line between the two charges' minima. A small v is a vacancy. These missed their lab check: half of 16 in HSE06 were 0.12 to 2.3 eV where the measured activation energy is under 0.09, so a high one doesn't show that the real capture is slow."], "members": [{"member": "(+1/0)", "note": "Its own record has further notes. HSE06's is 0.6 to 1.0, by where the extension begins. DD-r²SCAN's and HISS's rest on an extended curve. In HSE06 the carrier moves to other atoms on the way to the conduction band, and the curves follow it."}, {"member": "(0/-1)", "note": "Its own record has further notes. HSE06's, DD-r²SCAN's and r²SCAN's rest on an extended curve.", "HSE06": 0.07}, {"member": "(-1/-2)", "note": "Its own record has further notes.", "HSE06": 0.03, "HISS": 0.09}]}, {"quantity": "the classical barrier to capturing a hole, in eV, where the level is in the gap and the curves give one under 2.5", "methods_and_checks": ["DFT, in supercells of 120 to 224 sites, with the screened hybrid HSE06, r²SCAN with 1/ε∞ of exact exchange (DD-r²SCAN), the middle-range hybrid HISS and plain r²SCAN. Each has its own band edges and its own curves, along the line between the two charges' minima. A small v is a vacancy. These missed their lab check: half of 16 in HSE06 were 0.12 to 2.3 eV where the measured activation energy is under 0.09, so a high one doesn't show that the real capture is slow."], "members": [{"member": "(+1/0)", "note": "Its own record has further notes. DD-r²SCAN's rests on an extended curve.", "HSE06": 0.09, "DD-r²SCAN": 0.0, "HISS": 0.01}, {"member": "(0/-1)", "note": "Its own record has further notes. HSE06's, DD-r²SCAN's and HISS's rest on an extended curve.", "HSE06": 0.0, "DD-r²SCAN": 0.03, "HISS": 0.01, "r²SCAN": 0.06}, {"member": "(-1/-2)", "note": "Its own record has further notes. DD-r²SCAN's, HISS's and r²SCAN's rest on an extended curve. In HSE06 the carrier moves to other atoms on the way to the valence band, and the curves follow it.", "HISS": 0.06, "r²SCAN": 0.03}]}]}